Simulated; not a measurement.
{"formula": "Mg3HgSe4", "space_group": "P-43m", "property": "electronic permittivity and Born charges", "method": {"name": "HSE06 perturbation theory, with the ions held, on the structure from r²SCAN+rVV10", "program": "dft", "known_error": "In our tests of HSE06 on 19 crystals without moments, the electronic permittivity was typically 2% from the measured one, and at worst 35% too low."}, "notes": ["The indices and the reflectance, at normal incidence, hold well below the gap and above the vibrations, and the polarisability is by Clausius and Mossotti's relation.", "Tensors have x along a and y in the plane of a and b, and a Born tensor is that of the atom at its site's listed position, with a row for each direction of the field.", "The structure's stability wasn't tested in HSE06.", "The values leave out spin–orbit coupling.", "The remaining notes are on the crystal's structure and ground state.", "The gap in r²SCAN+rVV10 is typically 20 to 30% too narrow, by our tests.", "With spin–orbit coupling a gap in r²SCAN+rVV10 is usually too narrow, so it needn't be nearer the real one than the gap without."], "values": {"electronic_permittivity": 5.17, "refractive_index": 2.27, "principal_refractive_indices": [2.274, 2.274, 2.274], "birefringence": 0.0, "reflectance_below_the_gap": 0.151, "electronic_polarisability_Å3_per_formula_unit": 29.7, "electronic_permittivity_tensor": [[5.17, 0, 0], [0, 5.17, 0], [0, 0, 5.17]], "born_charges_e": [{"site": "Mg", "mean": 1.9, "tensor": [[1.61, 0, 0], [0, 2.04, 0], [0, 0, 2.04]]}, {"site": "Hg", "mean": 2.48}, {"site": "Se", "mean": -2.04, "tensor": [[-2.04, -0.14, -0.14], [-0.14, -2.04, -0.14], [-0.14, -0.14, -2.04]]}]}, "structure": {"cell": {"a": 5.979}, "sites": [["Mg", "3c", 0, 0.5, 0.5], ["Hg", "1a", 0, 0, 0], ["Se", "4e", 0.2575, 0.2575, 0.2575]], "relaxed_in": "r²SCAN+rVV10", "starting_structure": "a calculated one, made by putting other elements into a structure from the Materials Project or the Crystallography Open Database and relaxing it with the learned potential PET-OMat"}, "ground_state": {"method": "r²SCAN+rVV10", "program": "dft", "energy_above_hull_meV_per_atom": 31, "magnetic_order": "none"}, "run_times": {"this_property": ["HSE06 single point (8 atoms, 3×3×3 k-mesh): 14 s on 16 vCPUs (AMD EPYC).", "HSE06 DFPT permittivity and Born charges with their ground state (8 atoms, 3×3×3 k-mesh, 4×4×4 k-mesh for the field's response in a reduced basis, 8×8×8 k-mesh for the sum of the electric susceptibility, 2×2×2 k-mesh for the exact exchange in that response): 6.8 min on 16 vCPUs (AMD EPYC).", "Together these used 1.9 vCPU-hours."]}}